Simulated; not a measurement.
{"formula": "NaH2ICl8", "space_group": "C2/m", "property": "refractive index and optical absorption", "method": {"name": "r²SCAN+rVV10 by independent particles, moved to HSE06's gap, without excitons, local fields, phonons or spin–orbit coupling", "program": "dft", "known_error": "In our tests on 54 crystals with direct gaps over 1.2 eV, it missed the refractive index measured below the gap by 3% on average, while Abbe numbers were about a quarter too high, and absorption near the edge was often only half the measured."}, "notes": ["Local fields would lower the index and the absorption most for light polarised perpendicular to its chains. If p, d or f levels of I form a band edge, spin–orbit coupling mixes them, which can brighten a weak or forbidden transition, though not one that parity forbids, and can shrink the spread between polarisations.", "The onsets share the error of HSE06's gap. In our tests on 150 semiconductors to which it gave 1 to 4 eV, HSE06 missed the measured gap by 0.3 eV on average, and was up to about 1 eV too narrow in ionic ones.", "Coordinates of k are in the reciprocal axes of the conventional cell.", "The remaining notes are on the crystal's structure and ground state.", "The gap of a halide in r²SCAN+rVV10 is typically 25 to 35% too narrow, by our tests.", "With spin–orbit coupling a gap in r²SCAN+rVV10 is usually too narrow, so it needn't be nearer the real one than the gap without."], "caution": "Some of these results are doubtful; see the notes after them.", "values": {"refractive_index_at_long_wavelengths": 2.07, "electronic_permittivity": 4.29, "refractive_index_at_589_nm": 2.24, "refractive_index_at_589_nm_by_polarisation": {"at 8° from a": 2.22, "along b": 2.23, "nearly perpendicular to the ab plane": 2.27}, "birefringence_at_long_wavelengths": 0.046, "birefringence_at_589_nm": 0.045, "abbe_number": 7.1, "onset_of_direct_absorption_at_1_per_μm_eV": 3.25, "onset_above_band_gap_eV": 0.13, "onset_of_direct_absorption_at_10_per_μm_eV": 3.29, "direct_absorption_at_589_nm_per_μm": 0, "efficiency_of_an_ideal_solar_cell_0.5_μm_thick_by_direct_absorption_percent": 2.4}, "structure": {"cell": {"a": 10.067, "b": 7.525, "c": 7.764, "beta": 91.74}, "sites": [["Na", "2a", 0, 0, 0], ["H", "4i", 0.2781, 0, 0.8128], ["I", "2c", 0, 0, 0.5], ["Cl", "4i", 0.2467, 0, 0.5101], ["Cl", "4i", 0.2825, 0, 0.9804], ["Cl", "8j", 0.0016, 0.2355, 0.7278]], "relaxed_in": "r²SCAN+rVV10", "starting_structure": "a calculated one from the Alexandria database"}, "ground_state": {"method": "r²SCAN+rVV10", "program": "dft", "energy_above_hull_meV_per_atom": 14, "magnetic_order": "none"}, "notes_on_the_results": {"notes": ["Every transition is moved up by 0.52 eV, which makes the least direct gap 3.25 eV, as in HSE06. The band gap in HSE06 is 3.12 eV, and without phonons nothing is absorbed between the two.", "The transition across r²SCAN+rVV10's least direct gap, at a point near k = (0.01, 0.43, 0), is weak: its Kane energy 2|p|²/m is 0.91 eV, as a mean over polarisations. The first transition at that point whose mean Kane energy is 1 eV or more lies 0.45 eV higher. But absorption is strong just above that gap, so the transition across the least direct gap doesn't describe the edge.", "Some polarisation reaches 1 per μm at 3.25 eV, and at 3.49 eV all of them do, a spread of 0.23 eV. The first polarisation lies along b and the last nearly perpendicular to the bc plane, 90° apart.", "Up to 10 eV, the mean ε₂, smoothed by 0.1 eV, has peaks of 8.0 at 3.7 eV, 8.0 at 5.4 eV and 1.3 at 8.7 eV.", "Sunlight (AM1.5G) offers 1.3 mA/cm² above the band gap of 3.12 eV, of which a film 500 nm thick on a mirror, with no reflection at its front, absorbs 0.9 by direct transitions. With only the radiative loss of a perfect absorber with that gap, a film's efficiency would be 2.4%.", "Spin–orbit coupling, which is left out, narrows the least direct gap by 0.29 eV, and may move the onsets by as much.", "The remaining notes are on the crystal's structure and ground state.", "The crystal's relaxation moved far from the starting structure.", "The crystal's relaxation began in space group P-1 with 12 atoms in the primitive cell, and ended within 0.03 Å of the higher symmetry of space group C2/m."]}, "run_times": {"this_property": ["HSE06 single point with band energies (12 atoms, 45 k-points, bands at 11 k-points): 22 s on 16 vCPUs (Intel Xeon).", "r²SCAN+rVV10 single point with independent-particle optics (12 atoms, 60 k-points, 97 bands, k·p interpolation between the k-points): 23 s on 16 vCPUs (Intel Xeon).", "r²SCAN+rVV10 single point with independent-particle optics (12 atoms, 60 k-points, 1 k-point for the optics, 25 empty bands): 9 s on 16 vCPUs (Intel Xeon).", "Together these used 14 vCPU-minutes."]}}